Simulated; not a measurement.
{"material": "amorphous Pb₄₈Te₅₂ oxide", "nominal_atomic_percent": {"O": 60.32, "Pb": 19.05, "Te": 20.63}, "how_its_cells_were_made": "The learned potential PET-MAD-S 1.6 cooled 6 melts of about 100 atoms (starting temperature 3400 to 3900 K) at 75 to 86 K/ps, with its pressure corrected to DFT's, to 45% of their starting temperature, and then to 300 K in a few ps. VASP, in r²SCAN+rVV10 without spin, then relaxed each glass's atoms and volume at 0 K. Springs kept the hot anions from pairing. So fast a quench leaves more disorder than a real glass has, and the composition may really crystallise or unmix.", "cells": 6, "density": {"method": "The volume that VASP's r²SCAN+rVV10 gave after the learned potential's quench.", "known_error": "It was 4% from the measured density (root mean square) in 45 oxide glasses and dense films.", "g_per_cm3": 6.67}, "thermal_conductivity": {"method": "Calculated by the harmonic theory of Allen and Feldman, in r²SCAN+rVV10 without spin, by our plane-wave PAW DFT code. That relaxed each cell's atoms again at its volume, to 0.003 eV/Å, and found its force constants by perturbation theory, at 500 eV and Γ. They were interpolated to 4×4×4 wavevectors, with the long-ranged forces of the Born charges. A mode's diffusivity sums its couplings to the others by the heat flux, and we gave that sum's delta function a Gaussian's standard deviation of 0.64 to 0.71 meV, which is four spacings of the lower half of the modes. The modes have Bose–Einstein statistics, and the structure is frozen at every temperature. Anharmonicity, the long free paths of sound waves, any electrons' heat and a film's interfaces are left out.", "known_error": "It usually reads low, and it failed its check on films. For about 55 bulk oxide glasses at room temperature, it gave a median 0.8 of the measured value, and 0.65 to 1.1 for eight in ten. About a quarter of those were measured as diffusivities, which we multiplied by our own heat capacities. For 19 oxide and nitride films the median was 0.8 too, but that range was 0.5 to 1.6, and it predicted the changes between one laboratory's films no better than assuming none. In–Zn and In–Ga–Zn oxides read 0.45 to 0.75, and no oxide of Hf or Zr could be checked. Other temperatures are nearly unchecked, and the cold values can be much lower still, as Si₃N₄'s was at 100 K.", "numerical_tests": "In tests on three to fourteen oxide cells each, other k-points, a higher cutoff or HSE06 moved the value at 300 K by under 2%. Twice the atoms moved Al₂O₃'s by 2%, and SiO₂'s by −1 ± 8%. VASP's force constants, with our own sum, agreed within 3% in two cells.", "cautions": ["Some of these results are doubtful; see the notes after them."], "at_300_k_w_per_m_k": 0.349, "its_standard_error_over_the_cells": 0.002, "by_cell_at_300_k_w_per_m_k": {"1": 0.351, "2": 0.349, "3": 0.348, "4": 0.34, "5": 0.352, "6": 0.352}, "thermal_diffusivity_at_300_k_mm2_per_s": 0.191, "by_temperature_w_per_m_k": {"100 K": 0.224, "150 K": 0.274, "200 K": 0.308, "250 K": 0.332, "300 K": 0.349, "400 K": 0.37, "500 K": 0.382, "600 K": 0.39}, "notes_on_the_results": {"cautions": ["In cells 5 and 6, some interpolated modes away from Γ are imaginary, and are left out."]}}, "minimum_thermal_conductivity": {"method": "Cahill and Pohl's formula, for comparison, with the speeds of sound from Voigt's averages of VASP's r²SCAN+rVV10 elastic constants. For those a learned potential proposed how the ions follow a strain.", "known_error": "For about 75 oxides and nitrides, the value at 300 K was a median 1.0 times the measured one, and 0.7 to 1.6 for eight in ten. Such cells' Young's moduli average about a fifth under the measured ones, so the speeds are probably a tenth low.", "longitudinal_and_transverse_speeds_km_per_s": [2.34, 1.23], "at_300_k_w_per_m_k": 0.37, "at_high_temperature_w_per_m_k": 0.38}, "thermodynamics": {"method": "Our harmonic sums over the same r²SCAN+rVV10 modes of our DFT code, at constant volume.", "known_error": "They weren't checked against measurements. They leave out anharmonicity, expansion, the glass transition and the configurational entropy.", "heat_capacity_j_per_g_k": {"100 K": 0.161, "150 K": 0.204, "200 K": 0.235, "250 K": 0.257, "300 K": 0.273, "400 K": 0.294, "500 K": 0.305, "600 K": 0.312}, "vibrational_entropy_at_300_k_j_per_k_and_mole_of_atoms": 30.3, "zero_point_energy_mev_per_atom": 51.9}, "vibrations": {"method": "Our sums over the same harmonic r²SCAN+rVV10 modes and Allen–Feldman diffusivities of our DFT code, with the cells pooled. A participation ratio is 1 where all atoms share a mode's energy equally.", "known_error": "They weren't checked against measurements. In four cells of various glasses, VASP's wavenumbers agreed within about 5 cm⁻¹ (root mean square). So small a cell describes the lowest band poorly, and overstates a localised mode's participation ratio.", "columns": ["per cent of the modes", "their mean diffusivity in mm²/s", "per cent of the conductivity at 300 K", "their mean participation ratio at Γ", "per cent of the infrared intensity at Γ, by the Born charges of every cell"], "by_wavenumber_per_cm": {"0 to 50": [10.9, 0.311, 21.4, 0.25, 0.8], "50 to 100": [16.2, 0.194, 19.7, 0.29, 3.6], "100 to 150": [13.0, 0.172, 13.7, 0.35, 5.0], "150 to 200": [9.1, 0.166, 9.0, 0.32, 4.6], "200 to 250": [6.6, 0.16, 6.1, 0.25, 5.9], "250 to 300": [6.1, 0.167, 5.5, 0.24, 9.0], "300 to 350": [7.1, 0.207, 7.6, 0.25, 10.4], "350 to 400": [5.8, 0.185, 5.3, 0.23, 6.4], "400 to 450": [4.0, 0.159, 2.9, 0.15, 4.7], "450 to 500": [1.6, 0.085, 0.6, 0.07, 2.1], "500 to 550": [1.2, 0.058, 0.3, 0.04, 3.1], "550 to 600": [1.8, 0.124, 0.8, 0.06, 10.5], "600 to 650": [4.5, 0.162, 2.3, 0.13, 15.1], "650 to 700": [5.1, 0.208, 3.0, 0.19, 12.1], "700 to 750": [5.1, 0.131, 1.7, 0.14, 5.2], "750 to 800": [1.9, 0.053, 0.2, 0.08, 1.3], "800 to 850": [0.1, 0.012, 0.0, 0.02, 0.0]}}, "dielectric_response": {"method": "Perturbation theory in r²SCAN+rVV10 by our DFT code, on a shifted 2×2×2 mesh, with the ions' part from the harmonic modes at Γ. One soft mode can dominate that part in a cell, so these are medians over every cell.", "known_error": "These weren't themselves checked against measurements. In 356 oxide cells both constants were a median 2% above those of a method in VASP, whose static constant erred by about 25% against measured oxides. That one was 1.6 to 1.8 times too high for five of nine films with much La or Zr, and only 0.4 to 0.6 of the four highest measured constants, those of Nb₂O₅, SrTa₂O₆, LaLuO₃ and a bismuth borate.", "electronic_dielectric_constant": 4.51, "static_dielectric_constant": 21.2, "mean_born_charges_e": {"O": -2.22, "Pb": 3.09, "Te": 3.65}}, "run_times": ["r²SCAN+rVV10 relaxation, perturbation theory with a field and Allen–Feldman sums in our DFT code, 6 runs (98 to 101 atoms): 863 to 1,285 s each on 16 vCPUs (AMD EPYC)."]}